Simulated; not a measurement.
{"formula": "Cu2Ge", "space_group": "P4/nmm", "property": "Bader charges", "method": {"name": "r²SCAN, with Bader's analysis of the density", "program": "our DFT code", "known_error": "In our tests on over 100 crystals, our DFT code's and VASP's mean charges of an element differed by 0.01 e in the median, and by about 0.3 e at most, in perchlorates, where our DFT code's match a calculation with all the electrons."}, "notes": ["A Bader charge is not an oxidation state: in a salt it's usually smaller, and in an alloy it also counts how the atoms share the space.", "Our own script averages the atoms' charges, and gives any maximum of the density on a bond between two like atoms of a non-metal or metalloid to those atoms.", "Electrons between the atoms, as in an electride, count as an atom's unless the density has a maximum there."], "structure": {"origin_choice": 2, "cell": {"a": 3.699, "c": 5.949}, "sites": [["Cu", "2a", 0.75, 0.25, 0], ["Cu", "2c", 0.25, 0.25, 0.2967], ["Ge", "2c", 0.25, 0.25, 0.7033]], "relaxed_in": "r²SCAN", "starting_structure": "a calculated one from the Alexandria database"}, "values": {"mean_charges_e": {"Cu": 0.02, "Ge": -0.04}, "mean_basin_volumes_Å3": {"Cu": 12.0, "Ge": 16.6}}, "ground_state": {"method": "r²SCAN", "program": "our DFT code", "energy_above_hull_meV_per_atom": 81, "magnetic_order": "none"}, "run_times": {"this_property": ["Our DFT code, r²SCAN single point with Bader charges (6 atoms, 1,210 k-points): 18 s on 4 vCPUs (AMD EPYC)."]}}